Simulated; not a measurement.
{"formula": "Ta5As4", "space_group": "I4/m", "property": "electric field gradients and quadrupole couplings", "method": {"name": "r²SCAN", "program": "dft", "known_error": "In our tests on 74 crystals, 83 quadrupole couplings of various elements lay typically 10% from the measured ones, and within 25% four times in five, though small ones can be far off."}, "notes": ["The gradients are for atoms at rest. Vzz is the tensor's principal value of largest size. A coupling is the size of eQVzz/h, for the isotope's tabulated quadrupole moment Q (Stone, IAEA, INDC(NDS)-0833, 2021). A site's number counts its element's sites in the structure's order.", "Spin–orbit coupling is left out, which can move the gradients at and beside Ta. In our tests it moved some heavy elements' by next to nothing, and Bi's in Bi₂Se₃ by over half."], "caution": "Some of these results are doubtful; see the notes after them.", "values": {"sites": {"Ta1": {"Vzz_1e21_V_per_m2": -21.4, "asymmetry": 0.0, "isotope": "181Ta", "quadrupole_coupling_size_MHz": 1643, "highest_NQR_line_MHz": 352}, "Ta2": {"Vzz_1e21_V_per_m2": -15.3, "asymmetry": 0.33, "isotope": "181Ta", "quadrupole_coupling_size_MHz": 1171, "highest_NQR_line_MHz": 248}, "As": {"Vzz_1e21_V_per_m2": 6.98, "asymmetry": 0.8, "Vzz_axis": "at right angles to c", "isotope": "75As", "quadrupole_coupling_size_MHz": 52.5, "highest_NQR_line_MHz": 28.9}}}, "structure": {"cell": {"a": 9.837, "c": 3.446}, "sites": [["Ta", "2a", 0, 0, 0], ["Ta", "8h", 0.3054, 0.3686, 0], ["As", "8h", 0.0526, 0.2826, 0]], "relaxed_in": "r²SCAN", "starting_structure": "a measured one from the Crystallography Open Database"}, "ground_state": {"method": "r²SCAN", "program": "dft", "energy_above_hull_meV_per_atom": 0, "magnetic_order": "none"}, "notes_on_the_results": {"notes": ["By Löwdin's projections, As's p orbital along the axis of Vzz holds 1.18 electrons, and the two across it 1.22 each on average. These counts move charge from anions to cations, so they compare only between sites with like neighbours, and to about 0.03 electron. So small an imbalance says little about the gradient.", "At Ta1 and Ta2, a coarser mesh of k-points may change the gradient by up to a quarter, or by 0.04 × 10²¹ V/m² where it is small.", "Where the asymmetry is near 1, Vzz's sign and axis say little."]}, "run_times": {"this_property": ["r²SCAN single point with electric field gradients, 2 runs (9 atoms): 12 s (2,592 k-points) and 15 s (1,296 k-points) on 16 vCPUs.", "r²SCAN single point (9 atoms, 625 k-points): 21 s on 4 vCPUs (AMD EPYC).", "Together these used 8.6 vCPU-minutes."]}}